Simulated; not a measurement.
{"material": "amorphous SiO₂/largely crystalline HfO₂ with an oxide layer of 75% Ba and 25% B", "family": "dipole layers between amorphous silica and largely crystalline hafnia", "design": {"dopant": "B", "codopant": "Ba", "share": 75}, "added_cations_1e14_per_cm2": {"B": 1.81, "Ba": 5.44}, "method": "Learned potentials made this structure. NEP89 quenched the two films, and PET-MAD relaxed them, and then, with every mass set to 25 u, melted the middle of the stack at 5000 K, held it at 3200 K for 4.5 ps, cooled it to 1400 K in 9 ps and then to 100 K, and relaxed it. r²SCAN at 500 eV (PAW, Γ point, dipole correction) then relaxed it for up to 12 steps, towards 0.12 eV/Å. Atoms tagged 0 stayed where the potentials put them, and those tagged 2 moved as one body. The undoped stacks' and crystalline oxides' values were calculated beforehand in the DFT code, with the same PAW files. A threshold shift is the vacuum step of a blank, which is the same stack with a layer of HfO₂, less this stack's.", "check_against_measurements": "This method missed its check: for six elements, differences between mean shifts were 0.32 V off, where 0.25 was allowed and predicting no change gives 0.44. That supports a large change's direction, and not its size. The other quantities are unchecked. No measured shift was compared for B. No measured shift was compared for Ba.", "limits": "There is no silicon channel, gate metal or fixed charge, and the layer was put at the interface by hand. The potentials have no explicit long-range electrostatics. PET-MAD's energies favour large dipoles more than r²SCAN's do, so it probably exaggerates differences between layers. The slab's free faces can set its gap. The melt's height is fixed by an assumed volume for each oxide, which the added thickness mostly repeats.", "note": "This is one small glass. Its step scatters from glass to glass by 0.6 to 1.2 V, depending on the layer, so only the mean of many is a prediction. A state's shares are as the DFT code divides it among the atoms, and another division would give other shares.", "zero_of_the_shifts": "The blank only adds HfO₂ to HfO₂, which should shift nothing, yet its vacuum step lies 0.26 ± 0.05 V from that of the stack with no layer, for an unknown cause. So the zero of these shifts is unsure by about that much, and those from the blank were mostly more negative than the measured ones.", "threshold_shift_of_all_cells_V": {"mean": -1.201, "standard_error": 0.093, "cells": 127, "mean_from_the_stack_with_no_layer": -0.94}, "r2SCAN": {"vacuum_step_hafnia_less_silica_eV": -0.942, "slab_gap_eV": 4.176, "highest_filled_state_shares": {"O": 0.94, "Si": 0.0, "Hf": 0.04, "Ba": 0.02, "B": 0.0}, "lowest_empty_state_shares": {"O": 0.64, "Si": 0.07, "Hf": 0.03, "Ba": 0.24, "B": 0.01}, "threshold_shift_V": -1.057, "largest_force_left_eV_per_angstrom": 0.359, "dopants": {"B": {"effective_coordination_number": 2.94, "oxygen_bond_angstrom": 1.384, "share_of_its_oxygens_on_Si": 0.0, "share_of_its_oxygens_on_Hf": 0.67}, "Ba": {"effective_coordination_number": 4.94, "oxygen_bond_angstrom": 2.653, "share_of_its_oxygens_on_Si": 0.41, "share_of_its_oxygens_on_Hf": 0.5}}, "Si_O_Si_bridges": 46, "oxygens_on_one_Si": 4, "O_O_bonds": 0}, "HSE06_on_that_structure": {"vacuum_step_hafnia_less_silica_eV": -1.071, "slab_gap_eV": 5.031}, "structure_from_the_learned_potentials": {"cell_angstrom": [10.5, 10.5, 29.0], "elements": "O O O O Si O O Si O O O Si O O Si O O Si O O O O O O O O O O Si O Si O Si O O Si O Si O O O O Si O Si O O Si O O Si Si Si O O Si O O O O O Si Si O Si Si O Si Si Si O O O O O O O O O O O Hf Hf O Hf Hf O O O O O O O O O O O O O Hf O Hf O Hf O O O Hf O O O O Hf O O O O O Hf O Hf O Hf Hf Hf Hf Hf Hf Hf Hf O O O Hf Hf O O Hf O O O Hf O Hf O O O O Ba O B B Ba O Ba O O O Ba Ba Ba", "tags": "10111101010011110011001101001001100010001001010101010111000000010100100111211111222121211122212122222212121112221111221211211111212212222222111211111111111111111", "positions_angstrom": [[1.323, 1.964, 9.648], [8.316, 8.392, 5.212], [4.786, 4.016, 11.497], [1.454, 0.39, 11.826], [1.339, 1.929, 11.263], [8.857, 5.151, 12.395], [6.318, 6.711, 5.034], [4.228, 2.431, 11.524], [1.421, 1.264, 5.288], [6.582, 0.536, 10.021], [6.534, 1.057, 5.713], [5.37, 5.598, 5.726], [4.558, 9.387, 10.086], [4.461, 5.072, 9.245], [9.011, 8.714, 12.482], [0.013, 2.679, 11.797], [9.181, 1.003, 5.354], [1.27, 0.757, 8.585], [8.128, 10.07, 12.1], [9.216, 1.035, 10.177], [0.269, 9.429, 5.488], [5.67, 9.144, 5.52], [8.068, 7.537, 11.895], [3.281, 7.412, 8.921], [2.613, 5.385, 7.329], [6.728, 5.542, 10.838], [7.86, 4.992, 7.89], [8.038, 2.604, 7.07], [5.137, 5.376, 10.67], [3.978, 0.631, 5.489], [2.709, 4.539, 5.944], [9.13, 6.149, 9.875], [3.722, 8.033, 10.361], [3.137, 3.019, 6.242], [5.168, 0.045, 7.786], [8.206, 8.943, 8.113], [1.202, 9.866, 9.441], [0.126, 0.5, 5.871], [1.202, 4.577, 5.352], [2.591, 0.856, 7.658], [2.612, 2.742, 11.834], [9.595, 8.329, 7.534], [6.825, 8.054, 5.795], [4.495, 6.819, 11.159], [2.78, 1.459, 6.157], [4.298, 1.568, 10.098], [8.992, 4.563, 5.55], [8.236, 6.069, 11.251], [10.44, 6.802, 5.56], [4.836, 1.784, 12.827], [10.389, 5.257, 6.033], [1.21, 9.483, 11.021], [3.793, 6.082, 8.169], [10.414, 8.746, 11.62], [9.34, 3.602, 9.622], [8.008, 0.005, 10.517], [3.939, 5.173, 5.057], [8.042, 10.459, 7.547], [7.034, 8.044, 7.424], [0.086, 0.824, 7.484], [4.993, 6.322, 7.126], [9.786, 8.22, 5.919], [7.77, 4.099, 6.54], [8.231, 9.096, 9.7], [9.235, 4.966, 8.759], [5.11, 0.28, 9.428], [6.305, 4.276, 5.882], [5.329, 0.082, 6.163], [9.123, 2.561, 10.853], [7.97, 1.132, 6.435], [10.423, 5.112, 7.667], [2.423, 8.418, 11.258], [9.976, 1.815, 18.356], [9.858, 3.655, 20.28], [5.806, 7.087, 23.912], [7.725, 4.372, 17.066], [0.004, 6.4, 16.096], [4.557, 8.908, 18.309], [4.725, 0.207, 20.197], [5.52, 5.065, 15.581], [8.568, 1.835, 22.15], [1.848, 8.832, 23.538], [4.435, 0.084, 22.439], [4.817, 2.037, 18.21], [9.682, 3.585, 22.439], [6.122, 5.454, 19.953], [5.847, 5.33, 21.956], [6.01, 2.209, 15.397], [1.945, 8.12, 18.488], [7.229, 3.728, 19.844], [8.248, 7.081, 23.964], [2.996, 0.083, 23.963], [3.319, 5.334, 22.151], [2.924, 10.473, 16.482], [0.555, 7.085, 23.91], [1.88, 3.512, 20.217], [5.806, 3.583, 23.914], [0.598, 8.831, 21.953], [2.996, 3.583, 23.966], [1.848, 5.333, 23.538], [8.247, 0.082, 23.962], [7.1, 8.832, 23.54], [7.132, 7.091, 19.543], [1.848, 1.831, 23.538], [4.592, 7.02, 20.242], [0.596, 5.334, 21.952], [9.965, 0.093, 20.299], [0.578, 8.853, 19.783], [1.947, 10.471, 19.699], [3.319, 1.834, 22.15], [8.57, 8.832, 22.149], [8.568, 5.334, 22.148], [5.974, 3.374, 16.895], [4.671, 3.524, 20.363], [10.302, 6.999, 20.291], [7.353, 1.932, 18.07], [8.247, 3.585, 23.966], [5.846, 1.825, 21.956], [3.444, 0.241, 18.338], [0.596, 1.824, 21.954], [3.602, 7.083, 18.336], [7.092, 9.279, 17.863], [7.099, 1.831, 23.54], [6.115, 8.947, 19.634], [3.37, 3.658, 18.793], [0.69, 5.199, 19.848], [0.864, 1.735, 19.811], [8.765, 3.413, 18.493], [4.433, 3.584, 22.442], [6.111, 1.808, 19.85], [2.996, 7.083, 23.964], [5.847, 8.831, 21.956], [10.277, 4.882, 17.971], [9.685, 0.084, 22.437], [7.099, 5.333, 23.54], [3.319, 8.833, 22.149], [0.556, 3.585, 23.908], [4.434, 7.085, 22.44], [5.806, 0.084, 23.912], [0.555, 0.083, 23.91], [9.019, 0.127, 16.32], [8.631, 0.085, 18.254], [9.268, 8.617, 14.041], [9.685, 7.084, 22.437], [3.763, 3.967, 16.608], [7.822, 2.551, 11.715], [0.659, 4.125, 15.804], [7.264, 0.14, 19.996], [0.446, 5.395, 13.658], [9.836, 8.933, 18.254], [0.214, 5.128, 16.574], [4.302, 5.229, 16.182], [7.182, 0.001, 14.835], [3.692, 6.43, 16.416], [3.196, 1.966, 14.984], [2.405, 5.49, 18.832], [5.072, 5.12, 18.328], [2.287, 2.014, 18.288], [0.631, 9.08, 16.023], [8.138, 7.023, 17.096], [6.704, 3.842, 13.424]]}, "structure_after_r2SCAN": {"cell_angstrom": [10.5, 10.5, 29.0], "elements": "O O O O Si O O Si O O O Si O O Si O O Si O O O O O O O O O O Si O Si O Si O O Si O Si O O O O Si O Si O O Si O O Si Si Si O O Si O O O O O Si Si O Si Si O Si Si Si O O O O O O O O O O O Hf Hf O Hf Hf O O O O O O O O O O O O O Hf O Hf O Hf O O O Hf O O O O Hf O O O O O Hf O Hf O Hf Hf Hf Hf Hf Hf Hf Hf O O O Hf Hf O O Hf O O O Hf O Hf O O O O Ba O B B Ba O Ba O O O Ba Ba Ba", "tags": "10111101010011110011001101001001100010001001010101010111000000010100100111211111222121211122212122222212121112221111221211211111212212222222111211111111111111111", "positions_angstrom": [[1.327, 1.94, 9.666], [8.316, 8.392, 5.212], [4.674, 4.041, 11.496], [1.394, 0.319, 11.806], [1.307, 1.859, 11.279], [8.972, 5.14, 12.322], [6.318, 6.711, 5.034], [4.179, 2.439, 11.592], [1.421, 1.264, 5.288], [6.593, 0.487, 10.031], [6.534, 1.057, 5.713], [5.37, 5.598, 5.726], [4.554, 9.38, 10.072], [4.483, 5.071, 9.226], [9.027, 8.612, 12.431], [-0.035, 2.618, 11.781], [9.181, 1.003, 5.354], [1.27, 0.757, 8.585], [8.248, 10.042, 12.088], [9.243, 0.992, 10.112], [0.269, 9.429, 5.488], [5.67, 9.144, 5.52], [8.007, 7.508, 11.843], [3.278, 7.408, 8.917], [2.613, 5.385, 7.329], [6.73, 5.466, 10.872], [7.86, 4.992, 7.89], [8.038, 2.604, 7.07], [5.135, 5.359, 10.664], [3.978, 0.631, 5.489], [2.709, 4.539, 5.944], [9.104, 6.157, 9.844], [3.736, 8.027, 10.351], [3.137, 3.019, 6.242], [5.168, 0.045, 7.786], [8.206, 8.943, 8.113], [1.215, 9.844, 9.408], [0.126, 0.5, 5.871], [1.202, 4.577, 5.352], [2.591, 0.856, 7.658], [2.546, 2.713, 11.861], [9.595, 8.329, 7.534], [6.825, 8.054, 5.795], [4.506, 6.811, 11.142], [2.78, 1.459, 6.157], [4.304, 1.545, 10.18], [8.992, 4.563, 5.55], [8.245, 6.043, 11.234], [10.44, 6.802, 5.56], [4.786, 1.9, 12.94], [10.389, 5.257, 6.033], [1.191, 9.419, 10.978], [3.793, 6.082, 8.169], [10.416, 8.625, 11.541], [9.422, 3.59, 9.571], [8.032, -0.018, 10.52], [3.939, 5.173, 5.057], [8.042, 10.459, 7.547], [7.034, 8.044, 7.424], [0.086, 0.824, 7.484], [4.993, 6.322, 7.126], [9.786, 8.22, 5.919], [7.77, 4.099, 6.54], [8.231, 9.074, 9.695], [9.235, 4.966, 8.759], [5.115, 0.279, 9.445], [6.305, 4.276, 5.882], [5.329, 0.082, 6.163], [9.122, 2.522, 10.754], [7.97, 1.132, 6.435], [10.423, 5.112, 7.667], [2.436, 8.399, 11.248], [11.734, 1.942, 18.055], [11.601, 3.742, 20.009], [7.598, 7.197, 23.664], [9.408, 4.55, 16.854], [1.264, 6.38, 15.709], [6.303, 9.027, 18.062], [6.509, 0.313, 19.952], [7.171, 5.27, 15.45], [10.36, 1.946, 21.902], [3.64, 8.943, 23.29], [6.227, 0.194, 22.191], [6.554, 2.147, 17.955], [11.474, 3.696, 22.191], [7.898, 5.591, 19.691], [7.638, 5.44, 21.708], [7.787, 2.488, 15.095], [3.678, 8.228, 18.294], [8.968, 3.833, 19.581], [10.04, 7.192, 23.717], [4.788, 0.194, 23.715], [5.111, 5.444, 21.903], [4.41, 10.484, 16.386], [2.347, 7.196, 23.662], [3.613, 3.626, 19.972], [7.598, 3.693, 23.666], [2.39, 8.942, 21.706], [4.788, 3.693, 23.718], [3.64, 5.443, 23.29], [10.039, 0.193, 23.715], [8.892, 8.942, 23.292], [8.843, 7.23, 19.188], [3.64, 1.941, 23.291], [6.358, 7.129, 20.023], [2.388, 5.444, 21.704], [11.73, 0.233, 20.055], [2.32, 8.98, 19.57], [3.696, 10.617, 19.483], [5.111, 1.945, 21.902], [10.362, 8.943, 21.902], [10.36, 5.445, 21.9], [7.683, 3.517, 16.649], [6.435, 3.631, 20.114], [12.051, 7.117, 20.065], [9.092, 2.05, 17.752], [10.039, 3.695, 23.718], [7.638, 1.936, 21.709], [5.158, 0.346, 18.12], [2.388, 1.935, 21.706], [5.338, 7.212, 18.175], [8.802, 9.489, 17.563], [8.891, 1.942, 23.293], [7.901, 9.094, 19.367], [5.108, 3.793, 18.595], [2.394, 5.321, 19.59], [2.586, 1.865, 19.564], [10.482, 3.534, 18.221], [6.225, 3.695, 22.195], [7.878, 1.911, 19.591], [4.788, 7.193, 23.716], [7.639, 8.941, 21.708], [11.98, 5.002, 17.702], [11.477, 0.194, 22.189], [8.891, 5.443, 23.293], [5.111, 8.944, 21.901], [2.348, 3.696, 23.66], [6.226, 7.196, 22.192], [7.598, 0.195, 23.664], [2.347, 0.194, 23.662], [10.864, 0.145, 16.016], [10.448, 0.183, 17.935], [9.298, 8.422, 13.976], [11.476, 7.194, 22.189], [5.381, 4.117, 16.367], [7.755, 2.531, 11.491], [1.802, 4.064, 15.509], [9.056, 0.266, 19.722], [0.792, 4.911, 13.26], [11.6, 9.048, 18.042], [1.544, 5.17, 16.262], [5.93, 5.384, 16.027], [8.503, 0.155, 15.057], [5.322, 6.588, 16.244], [3.543, 2.227, 15.385], [4.14, 5.626, 18.666], [6.767, 5.269, 18.104], [4.008, 2.161, 18.012], [2.365, 8.853, 15.874], [9.274, 7.11, 16.375], [6.799, 3.814, 13.265]]}, "run_times": ["melt and quench of 2 cells with the learned potential PET-MAD, 64 runs (161 atoms): 2,412 to 5,776 s each on 4 vCPUs (AMD EPYC, Intel Xeon).", "r²SCAN relaxation, 127 runs (161 atoms): 145 to 1,361 s each on 16 vCPUs (AMD EPYC, Intel Xeon).", "HSE06 single point, 4 runs (161 atoms): 415 to 1,049 s each on 16 vCPUs (AMD EPYC, Intel Xeon)."]}